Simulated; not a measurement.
{"molecule": "Rh(allyl)", "what": "The cross section and rate for the ionisation of (allyl)rhodium by electrons, with its polarisability, in the gas", "formula": "C3H5Rh", "ligands": {"allyl": "allyl"}, "about": "Each species is calculated as one molecule in vacuum, in its lowest form found. Molecules are chosen to fill series, and some have never been made.", "series": ["The ions of M(allyl), in the gas", "The ions of RhX, in the gas", "The ions of Rh(allyl)ₙ, in the gas", "The ions of Rh(allyl)(CO)ₙ, in the gas"], "method": {"structure": "The lowest form found of the neutral, a singlet, from starts that the learned potential OrbMol-v2 proposed. It was relaxed in ωB97X-D3(BJ), in PySCF.", "cross_section": "The binary-encounter-Bethe (BEB) model of Kim and Rudd (Phys. Rev. A 50, 3954), a formula with no fitted constant, on the binding and kinetic energies of Hartree–Fock orbitals from PySCF 2.15.1. Those are in def2-TZVP. The level with the largest share (96%) of the orbital that ωB97X-D3(BJ)'s ion lacks is moved to ωB97M-V's vertical ionisation energy, as is any that lies above that, and the others keep Hartree–Fock's energies, which are often too deep. The rates depend strongly on those levels, so they're rougher than the peak. It's the total over all the ions that a collision gives, but leaves out excitation followed by autoionisation. Orbitals of like energies are listed together. Atoms beyond Ne have that basis uncontracted, and SBKJC core potentials, after Huo and Kim (Chem. Phys. Lett. 319, 576). Ionisation from those cores is left out.", "on_G₀W₀'s_levels": "The same sum, on ωB97X-D3(BJ)'s orbitals in that basis, with their binding energies from PySCF's G₀W₀ (density-fitted, by analytic continuation), and with no level moved. Each estimates a band of the photoelectron spectrum, without spin–orbit coupling, though beyond about 20 eV a real band often breaks up into satellites. Levels that DFT puts deeper than 40 eV only keep DFT's energies, and are marked so. A level's make-up is Löwdin's, in the free atoms' orbitals.", "dipole_and_polarisability": "ωB97M-V without its VV10 term, in PySCF, with all electrons in x2c-TZVPPall and diffuse functions. The polarisability is the electronic part alone, from the dipole in small static fields."}, "checks_against_measurements": ["On 1 measured peak cross section of a transition metal's compound, BEB on Hartree–Fock's levels is off by 0.30 Å² (2.0%), but that is too few to judge. BEB on G₀W₀'s levels is off by 9.7%.", "The rates, and the cross sections away from the peak, aren't checked.", "On 23 measured first photoelectron bands of transition metals' compounds (mostly closed shells), G₀W₀ is off by a mean of 0.25 eV (2.6%) and at most 0.7 eV, which passes the limit of 5% that was set beforehand. Their deeper levels aren't checked.", "On 16 measured polarisabilities (of hydrides, halides, three metallocenes and OsO4), ωB97M-V is off by a mean of 0.31 Å³ (3.6%), which passes the limit of 6% that was set beforehand, as do its trends. It had no case like this one, so this counts as unchecked."], "vertical_ionisation_energy_eV": {"ωB97M-V": 6.93, "PBE0-D3(BJ)": 6.92, "r²SCAN-D4": 6.97, "B2GP-PLYP-D3(BJ)": 7.14, "CCSD(T)": 7.11}, "Hartree–Fock_orbitals_[binding_eV,kinetic_eV,electrons]": [[8.3, 62.3, 2, "moved to the ionisation energy"], [9.2, 65.6, 4], [9.6, 48.4, 2], [10.0, 70.7, 2], [11.3, 35.5, 2], [13.7, 32.7, 2], [14.7, 30.5, 2], [15.5, 31.4, 2], [17.5, 29.1, 2], [20.4, 32.9, 2], [24.3, 37.9, 2], [28.8, 40.1, 2], [62.2, 64.4, 6], [99.5, 42.9, 2], [305.2, 435.9, 6]], "BEB_cross_section_Å²": {"8 eV": 0.206, "10 eV": 0.784, "12 eV": 1.98, "15 eV": 3.85, "20 eV": 6.9, "30 eV": 11.0, "50 eV": 14.3, "70 eV": 14.9, "100 eV": 14.5, "200 eV": 11.6, "500 eV": 6.88, "1000 eV": 4.19}, "its_peak": {"eV": 72, "Å²": 14.9}, "BEB_rate_coefficient_for_Maxwellian_electrons_m³_per_s": {"kT = 2 eV": {"value": 1.1e-15, "with_the_methods'_highest_and_lowest_ionisation_energies": [9.9e-16, 1.1e-15]}, "kT = 3 eV": {"value": 5.9e-15, "with_the_methods'_highest_and_lowest_ionisation_energies": [5.7e-15, 6e-15]}, "kT = 5 eV": {"value": 2.9e-14, "with_the_methods'_highest_and_lowest_ionisation_energies": [2.8e-14, 2.9e-14]}, "kT = 10 eV": {"value": 1.2e-13, "with_the_methods'_highest_and_lowest_ionisation_energies": [1.2e-13, 1.2e-13]}}, "on_G₀W₀'s_levels": {"G₀W₀_levels_[binding_eV,kinetic_eV,electrons,make-up]": [[6.8, 64.3, 2, "85% Rh 4d"], [7.2, 71.5, 2, "97% Rh 4d"], [7.6, 69.7, 2, "93% Rh 4d"], [8.1, 62.6, 2, "80% Rh 4d"], [9.7, 47.5, 2, "56% C 2p, 42% Rh 4d"], [10.8, 32.5, 2, "78% C 2p"], [12.9, 34.1, 2, "63% C 2p, 31% H 1s"], [13.7, 30.9, 2, "59% C 2p, 29% H 1s"], [14.4, 31.7, 2, "68% C 2p, 24% H 1s"], [16.1, 28.9, 2, "61% C 2p, 26% H 1s"], [18.4, 33.8, 2, "34% C 2p, 32% H 1s"], [21.4, 39.0, 2, "48% C 2s, 24% H 1s"], [24.8, 40.9, 2, "64% C 2s"], [54.2, 65.0, 4, "100% Rh 4p", "DFT's"], [55.0, 64.5, 2, "98% Rh 4p", "DFT's"], [87.7, 43.7, 2, "98% Rh 4s", "DFT's"], [279.5, 435.5, 6, "99% C 1s", "DFT's"]], "BEB_cross_section_Å²": {"8 eV": 0.404, "10 eV": 1.7, "12 eV": 3.22, "15 eV": 5.53, "20 eV": 9.09, "30 eV": 13.7, "50 eV": 17.0, "70 eV": 17.5, "100 eV": 16.9, "200 eV": 13.3, "500 eV": 7.84, "1000 eV": 4.75}, "its_peak": {"eV": 68, "Å²": 17.5}, "BEB_rate_coefficient_for_Maxwellian_electrons_m³_per_s": {"kT = 2 eV": 1.9e-15, "kT = 3 eV": 9.2e-15, "kT = 5 eV": 4e-14, "kT = 10 eV": 1.6e-13}, "agreement": "Its first level, at 6.82 eV, is 2% below ωB97M-V's vertical ionisation energy without its spin–orbit shift. Its peak is 18% above that on Hartree–Fock's levels, and its rate at kT = 3 eV is 55% above theirs."}, "in_ωB97M-V": {"dipole_moment_D": 1.53, "mean_polarisability_Å³": 10.1}, "atoms_in_ωB97X-D3(BJ)_Å": "Rh 0.000 0.000 0.000; C 0.218 2.002 -0.356; C -0.580 1.769 0.805; C -1.722 0.948 0.562; H -0.261 2.250 -1.302; H 1.205 2.440 -0.223; H -0.241 2.017 1.805; H -2.338 1.123 -0.319; H -2.265 0.555 1.419", "run_times": ["ωB97X-D3(BJ) relaxations of a neutral species, with its vibrations, and its single points in four functionals and with spin–orbit coupling, and its ions at that structure, its Hartree–Fock orbitals and its dipole in small fields, in PySCF (9 atoms): 614 s on 4 vCPUs (AMD EPYC).", "ωB97X-D3(BJ) single points of a neutral and its cation, with the neutral's Hartree–Fock orbitals and G0W0 levels, in PySCF (9 atoms): 19 s on 4 vCPUs (AMD EPYC)."]}